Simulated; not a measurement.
{"formula": "Ba5Ta4O15", "space_group": "P-3m1", "property": "the gap and the moments in a hybrid functional", "method": {"name": "a hybrid functional, starting from the crystal as relaxed in r²SCAN", "program": "dft", "settings": {"hybrid": "r2SCAN0"}, "run_in": "r²SCAN0", "as_run": ["The DFT code calculated the crystal as relaxed in r²SCAN, with no atom moved, in r²SCAN0, which has 25% exact exchange at every range, with the rest of exchange and correlation from r²SCAN."], "in_general": "Bands and any moments are made self-consistent in the hybrid from the ground state's magnetic order, with atoms held and without spin–orbit coupling. The less a crystal screens, the more exact exchange it needs. In our tests against 125 nonmagnetic solids' measured gaps, HSE06 was mostly nearer where PBE0 gave under 5 eV, which averaged 0.5 too wide. PBE0 was nearer above. Beyond 6.5 eV both fell short. The DFT code gives the levels and the moments, and our own scripts find the band edges among them."}, "notes": ["The DFT code calculated the crystal as relaxed in r²SCAN, with no atom moved, in r²SCAN0, which has 25% exact exchange at every range, with the rest of exchange and correlation from r²SCAN."], "structure": {"cell": {"a": 5.8, "c": 11.85}, "sites": [["Ba", "1a", 0, 0, 0], ["Ba", "2d", "1/3", "2/3", 0.2114], ["Ba", "2d", "1/3", "2/3", 0.5681], ["Ta", "2c", 0, 0, 0.3137], ["Ta", "2d", "1/3", "2/3", 0.8962], ["O", "3e", 0.5, 0, 0], ["O", "6i", 0.1633, 0.8367, 0.3859], ["O", "6i", 0.1689, 0.8311, 0.8093]], "relaxed_in": "r²SCAN", "starting_structure": "a measured one from the Crystallography Open Database"}, "values": {"band_gap_by_r²SCAN0_in_eV": 5.59}, "notes_on_the_results": {"notes": ["Band gap (r²SCAN0): 5.59 eV, indirect, from A to Γ. At their nearest, the two edges' k-points lie 0.27 Å⁻¹ apart. The least direct gap is 5.61 eV, at A. r²SCAN's own gap is 3.62 eV, and its least direct gap is 3.65 eV."]}, "run_times": {"this_calculation": ["r²SCAN0 single point with band energies (24 atoms, 36 k-points, bands at 3 k-points): 37 s on 16 vCPUs (AMD EPYC)."]}}